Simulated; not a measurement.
{"property": "core-level binding energies and their shifts (XPS)", "surface": "Ge(100)-(2×1), with one OH and one H on each dimer, and every OH on the same side of the row", "species": "The face's own top atoms, with nothing added.", "structure_from": "r²SCAN+rVV10 in our DFT code relaxed it.", "series": ["Core levels of the hydroxylated (100) faces of Si and Ge, changing the share of Ge", "Core levels of Ge(100), changing how the surface is ended"], "slab": "The slab was cut from the bulk crystal, with 7 atomic layers and an H-capped back. The lowest 2 layers and their H are held. The best arrangements from annealing with the learned potential PET-MAD-S were at most 0.01 eV lower in DFT. Here its cell has 56 Ge, 24 H and 4 O in all, on 1.28 nm².", "definition": "A binding energy is the energy that takes one electron out of that atom's core shell, with the other electrons relaxed and the nuclei held, as in the main line of an X-ray photoelectron spectrum (XPS). It counts from the clean face's vacuum level, with the substrate's own lines held where they are on the clean face, as spectra are aligned in practice. A measured spectrum counts from the sample's Fermi level, and so lies several eV lower, so it's the distances between the lines here, the substrate's included, that compare with one. A shift is this line less the other, so that a positive one is a higher binding energy. Its initial-state part is the change in the depth of the shell's Kohn–Sham level without a hole, and its final-state part is the rest, which is negative where the hole is better screened. Satellites, multiplets and vibrations are left out.", "method": "Plane-wave PAW DFT in VASP 6.6.1, in r²SCAN, HSE06 and PBEsol, all on that one structure, with a cutoff of 450 eV, real-space projectors, Gaussian smearing of 0.05 eV, a shifted 2×2 mesh, and the Coulomb kernel cut off across the vacuum. The PAW files are Ge_d, H and O. Each energy is the difference of two self-consistent total energies, with and without the hole (ΔSCF). The hole is spherical and has no spin, and the rest of the core is frozen. The runs have no spin. The electron leaves the slab. Our own classical correction turns the thin slab, with a hole in every cell, into a thick solid with one hole. It treats the hole as a charge in a layered dielectric (after Komsa and Pasquarello, Phys. Rev. Lett. 110, 095505, 2013), whose permittivity is the slab's own answer to a field in r²SCAN. With a hole the bands' fillings are held, with few or no empty bands, so VASP's warnings of too few bands and of their order are expected. The energy is minimised until a step gains under 3 meV, or for at most 16 steps (twice, if those still gain over 30), in PBEsol from the ground state's orbitals, and then in each other functional from the last one's. That aims at the state which grows out of the ground state, though where the hole pulls an empty level down, electrons can drift into it. Ge's 3d shell is in the valence, so a hole in its 3p shell stands in for one in 3d. HSE06 took one point of that mesh, plus r²SCAN's change from there to the whole mesh. Charges are Bader's, from critic2, and count the hole's own. They're only a rough guide to a shift, since a hole makes its atom's basin swell, and the border between two atoms of one element moves easily. A bond here is a distance within about 0.4 Å of the sum of two covalent radii.", "scale": "The calculation gives only differences, so each functional is made to match one measured line of each element, which no shift depends on: O 1s at 539.9 eV in H2O gas (as given by Ozaki et al., 2016); Ge 3d5/2 at 36.85 eV in GeH4 gas (our estimate from the unresolved doublet's 36.9 eV in Perry and Jolly, 1973, on a later calibration).", "known_errors": "Our lab check was on bare and ended faces of Si, Ge, diamond and SiC, small organic molecules on Si and Ge, and bare III–V faces. r²SCAN missed 31 measured shifts between two lines of one element in one sample by 0.12 eV on average, or 25% of their mean size (HSE06 by 0.12 eV and PBEsol by 0.14 eV), and by 0.6 at most, and had the right sign in 24 of the 25 of 0.2 eV or more. It missed 6 distances between lines of unlike elements by 0.17 eV on average, or 0.06% (HSE06 by 0.16 eV and PBEsol by 0.24 eV), and by 0.3 at most. In a change of those from one species or surface to another it missed by 0.23 eV, or 25% of the changes' mean size. That met our own marks. On the molecules by which we chose the PAW files, r²SCAN's shifts differed on average from those of all-electron PySCF, whose whole core relaxes, by 0.03 eV for O (2%; 8 molecules; 0.05 eV in the final-state part alone) and 0.04 eV for Ge (1%; 5 molecules; 0.10 eV in the final-state part alone). In tests on a few insulators and semiconductors, a line moved by 0.03 eV on average and 0.16 at most with the holes twice as far apart, at the same coverage (21 holes, in PBEsol); by 0.03 eV on average and 0.10 at most with a thicker slab (9 holes, in PBEsol); by 0.01 eV on average and 0.08 at most with a finer k-mesh (15 holes, in PBEsol); by 0.03 eV on average and 0.13 at most with a cutoff of 600 eV and exact projectors (9 holes, in r²SCAN). A line also depends on its structure: bonds 0.02 Å shorter moved one molecule's Hf 4f by 0.22 eV.", "substrate": {"about": "Its own lines are of a hole on one atom near the clean slab's middle, which is only 6 Å under its outermost atoms, moved by their initial-state shifts to the mean of that element's atoms there.", "binding_energy_eV": {"Ge 3d5/2": {"r²SCAN": 33.84, "HSE06": 33.95, "PBEsol": 33.87}}, "standard_deviation_of_those_atoms'_levels_in_r²SCAN_eV": {"Ge": 0.11}, "electronic_permittivity_in_the_slab's_middle_in_r²SCAN": 13.7}, "lines": [{"line": "O 1s", "atom": "O1", "which_is": "O bonded to H and Ge", "atoms_like_it_with_itself": 4, "bond_lengths_ang": {"H": [0.96], "Ge": [1.8]}, "height_over_the_clean_face's_outermost_heavy_atom_ang": 0.0, "binding_energy_eV": {"r²SCAN": 536.06, "HSE06": 536.06, "PBEsol": 536.06}, "in_r²SCAN": {"bader_charge_without_and_with_the_hole_e": [-1.23, -0.77], "range_of_the_like_atoms'_initial-state_shifts_from_this_one_eV": [0.0, 0.06], "correction_for_the_hole's_images_already_included_eV": 2.45}}, {"line": "Ge 3d5/2", "atom": "Ge2", "which_is": "Ge bonded to O and 3 Ge", "atoms_like_it_with_itself": 4, "bond_lengths_ang": {"O": [1.8], "Ge": [2.44, 2.45, 2.51]}, "height_over_the_clean_face's_outermost_heavy_atom_ang": -1.7, "binding_energy_eV": {"r²SCAN": 34.35, "HSE06": 34.47, "PBEsol": 34.34}, "shifts": [{"from": "the substrate's own line", "eV": {"r²SCAN": 0.51, "HSE06": 0.52, "PBEsol": 0.47}, "initial-state_part_in_r²SCAN_eV": 0.25, "final-state_part_in_r²SCAN_eV": 0.26}], "in_r²SCAN": {"bader_charge_without_and_with_the_hole_e": [0.64, 0.4], "correction_for_the_hole's_images_already_included_eV": 2.18}}, {"line": "Ge 3d5/2", "atom": "Ge3", "which_is": "Ge bonded to H and 3 Ge", "atoms_like_it_with_itself": 4, "bond_lengths_ang": {"H": [1.54], "Ge": [2.44, 2.45, 2.51]}, "height_over_the_clean_face's_outermost_heavy_atom_ang": -1.6, "binding_energy_eV": {"r²SCAN": 33.93, "HSE06": 34.04, "PBEsol": 33.94}, "shifts": [{"from": "the substrate's own line", "eV": {"r²SCAN": 0.09, "HSE06": 0.09, "PBEsol": 0.07}, "initial-state_part_in_r²SCAN_eV": -0.06, "final-state_part_in_r²SCAN_eV": 0.15}], "in_r²SCAN": {"bader_charge_without_and_with_the_hole_e": [0.29, -0.01], "correction_for_the_hole's_images_already_included_eV": 2.17}}, {"line": "Ge 3d5/2", "atom": "Ge4", "which_is": "Ge bonded to 4 Ge", "atoms_like_it_with_itself": 8, "bond_lengths_ang": {"Ge": [2.44, 2.45, 2.45, 2.47]}, "height_over_the_clean_face's_outermost_heavy_atom_ang": -2.9, "binding_energy_eV": {"r²SCAN": 33.77, "HSE06": 33.89, "PBEsol": 33.81}, "shifts": [{"from": "the substrate's own line", "eV": {"r²SCAN": -0.07, "HSE06": -0.06, "PBEsol": -0.06}, "initial-state_part_in_r²SCAN_eV": -0.09, "final-state_part_in_r²SCAN_eV": 0.02}], "in_r²SCAN": {"bader_charge_without_and_with_the_hole_e": [-0.05, -0.39], "range_of_the_like_atoms'_initial-state_shifts_from_this_one_eV": [-0.02, 0.04], "correction_for_the_hole's_images_already_included_eV": 2.13}}], "agreement_of_the_functionals": {"shifts_whose_sign_they_agree_on": 1, "shifts_whose_sign_they_disagree_on": 0, "other_shifts_within_0.1_eV_of_zero_in_one_or_more": 2, "their_mean_span": "0.03 eV, or 12% of the shifts' mean size"}, "structure": {"about": "In Å, with z along the outward normal. The atoms with lines are numbered, and the slab's nearest atoms follow.", "cell_ang": [[11.313, 0.0, 0.0], [0.0, 11.313, 0.0], [0.0, 0.0, 22.0]], "atoms": ["O1 0.00 0.00 0.00", "Ge2 0.42 -0.56 -1.66", "Ge3 5.02 0.49 -1.63", "Ge4 1.36 1.32 -2.89", "H -0.63 -0.60 0.42", "H 5.39 0.13 -0.18", "Ge 4.05 -1.37 -2.89", "Ge 2.71 -0.02 -4.44", "Ge -1.46 -1.51 -2.92", "Ge 6.88 1.46 -2.89", "Ge 3.26 2.28 -1.66", "Ge -0.13 2.81 -4.20", "Ge 2.19 -2.34 -1.63", "H 2.32 2.31 0.48", "H 2.56 -2.71 -0.18"]}, "run_times": ["the ground state of a slab in VASP, in PBEsol and then r²SCAN, with its answer to a field (84 atoms): 1,534 s on 16 vCPUs (AMD EPYC).", "the ground state of a slab in VASP, in PBEsol and then r²SCAN and then HSE06 (84 atoms): 3,624 s on 16 vCPUs (AMD EPYC).", "a core hole of a slab in VASP, in PBEsol and then r²SCAN, 5 runs (84 atoms): 515 to 810 s each on 16 vCPUs (AMD EPYC).", "a core hole of a slab in VASP, in PBEsol and then r²SCAN and then HSE06, 5 runs (84 atoms): 1,240 to 1,822 s each on 16 vCPUs (AMD EPYC, Intel Xeon)."]}